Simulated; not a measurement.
{"fragment": "Mo(PhMe)", "formula": "MoC7H8", "abbreviations": {"PhMe": "toluene, C7H8"}, "face": "Mo(110)", "about": "Part of a network of reactions for the thermal atomic layer deposition of Mo on itself. The slab was cut from the crystal at rev-vdW-DF2's lattice (a = 3.149 Å), and is 6.7 Å thick, with its lowest 50% of atoms held. In rev-vdW-DF2's tests of this slab with Cl, CO and an adatom, a finer k-mesh than the energies' moved an energy of adsorption by up to 0.03 eV (1.5%), a wider cell (where the site was the same) by 0.02 eV (0.8%), and more held layers by 0.02 eV (0.9%), where the percentages are of those energies' mean size. ", "method": "Plane-wave PAW DFT. rev-vdW-DF2 made the structures and vibrations, from starts that learned potentials proposed, and r²SCAN+rVV10, optB88-vdW and RPBE are single points on those structures. optB88-vdW is close kin to rev-vdW-DF2, so their agreement shows little, and RPBE has no dispersion, so it binds large fragments too weakly. A star marks what is adsorbed. Each fragment is alone in its cell on a clean face, where a film that grows is crowded and rough. Energies are electronic, with no zero-point energy unless they say so. The slab is Mo64, with its lowest 32 atoms held, in a cell of 1.12 nm² by 25 Å, with a dipole correction. Its k-mesh is 2×2 shifted for structures and 3×3 for energies, which are extrapolated from a Gaussian smearing of 0.2 eV. Each energy had a search for lower electronic states. rev-vdW-DF2's also tested for a magnet, and the other methods have spin only where it found one. Free molecules and solids were relaxed in rev-vdW-DF2 too, in cells and meshes of their own, and each method has one cutoff for them and the slab. Atoms count as bonded within 1.22 times the sum of their covalent radii plus 0.1 Å, and hollows of different stacking aren't told apart. Wavenumbers are with the slab held still, so by the reduced mass the stretch of a bond to one of its atoms is too low, by up to about half where that atom is much the lighter.", "search": "The learned potential PET-MAD relaxed 112 starts, which were made by docking it at random sites. It then tried 96 changes to the lowest. Another learned potential relaxed 144 more starts. DFT relaxed 6 of the proposed structures. Its state came from none of those searches' starts, but from a second search or a saddle's descent.", "known_errors": ["Against 9 binding energies of H, O and small molecules on Ru, Rh and Ir, derived from measurements, the mean absolute error was 0.33 eV (29% of the mean size) in rev-vdW-DF2, 0.49 (43%) in r²SCAN+rVV10, 0.33 (29%) in optB88-vdW and 0.29 (25%) in RPBE. In rev-vdW-DF2, all of them were too strong. RPBE's error is mostly that of NH₃ and two alkanes, which it binds too weakly or not at all. In rev-vdW-DF2, 7 differences between them of over 0.2 eV (0.61 on average) were 25% off, and 100% had the right sign. So rev-vdW-DF2 missed our pass mark (0.2 eV and 25%, with differences under 50% off and 85% right in sign). Trends between faces are barely tested. No measured case had a halogen, a precursor or a large ligand, or was on Mo or a compound.", "In all 26 whole reactions that were checked against tabulated enthalpies (of metal halides, carbonyls and RuO₄), all four methods put the way from the gaseous precursor to the film too far uphill, by a mean 1.6 to 1.9 eV a molecule (47% to 57% of the mean size). Their spread doesn't show this error, and how it's shared among the steps is unknown.", "A random 75 early fragments were searched again, about three times as hard and from another seed. In rev-vdW-DF2 that found a state over 0.1 eV lower (3% of a mean formation energy) in 6 of them, by at most 0.8 eV. The larger ones among them had had about 50 to 65 starts on PET-MAD, where later ones have 112."], "first_starts_that_became_something_else_on_PET-MAD": {"MoH(cyclo[C(CH3)CCCHCHCH])* + H*": 1}, "formation_energy_eV": {"reaction": "Mo(solid) + 7 CH4(g) → Mo(PhMe)* + 10 H2(g)", "rev-vdW-DF2": 5.44, "r²SCAN+rVV10": 6.18, "optB88-vdW": 5.51, "RPBE": 8.09, "range": "2.65 eV, 42% of their mean size (0.74 eV without RPBE)", "signs": "agree"}, "in_rev-vdW-DF2": {"bonded": "Mo to 4 Mo; C to 1 Mo (×4); C to 2 Mo (×2)", "bonds_to_the_slab_Å": {"Mo1–Mo(s)": [2.39, 2.39, 2.75, 2.93], "C6–Mo(s)": [2.56], "C7–Mo(s)": [2.21], "C9–Mo(s)": [2.49, 2.57], "C11–Mo(s)": [2.21], "C13–Mo(s)": [2.43, 2.58], "C15–Mo(s)": [2.24]}, "own_bonds_Å": {"C2–C6": 1.5, "Mo1–C7": 2.5, "C6–C7": 1.48, "Mo1–H8": 2.13, "C7–C9": 1.48, "C9–C11": 1.44, "C11–C13": 1.46, "C6–C15": 1.43, "C13–C15": 1.45}, "bader_charge_e": -1.07, "bader_charges_e": {"Mo1": 0.03, "C2": -0.01, "C6": -0.12, "C7": -0.26, "C9": -0.19, "C11": -0.18, "C13": -0.26, "C15": -0.17}, "work_function_eV": {"clean": 4.84, "with_it": 3.81}, "d_band_centre_of_the_bonded_atoms_when_clean_eV": -0.21, "largest_move_of_a_slab_atom_Å": 0.18, "wavenumbers_cm-1": "80 103 125 141 144 179 225 234 249 260 313 351 478 484 509 552 603 655 686 728 830 851 884 904 932 976 989 1040 1065 1072 1121 1204 1262 1295 1330 1337 1340 1377 1399 1460 2541 2624 2769 2910 3019 3019 3059 3060", "poses_and_their_eV_above_it_on_the_structures_mesh": [["Mo to 4 Mo; C to 1 Mo (×4); C to 2 Mo (×2)", 0.0], ["Mo to 4 Mo; C to 1 Mo (×2); C to 2 Mo (×4)", 0.54], ["Mo to 3 Mo; C to 1 Mo (×5); C to 3 Mo", 0.58], ["Mo to 4 Mo", 0.6], ["Mo to 4 Mo; C to 1 Mo (×3); C to 2 Mo (×2)", 0.63], ["Mo to 4 Mo; C to 2 Mo (×4); C to 1 Mo (×2)", 0.82]], "structure_Å": "Mo1 0.00 0.00 1.85; C2 -0.57 3.58 2.88; H3 -0.67 4.66 3.03; H4 0.34 3.39 2.23; H5 -0.26 3.11 3.84; C6 -1.83 2.95 2.37; C7 -1.94 1.48 2.37; H8 -1.31 1.01 3.19; C9 -3.28 0.88 2.24; H10 -3.37 -0.15 2.61; C11 -4.47 1.69 2.25; H12 -5.37 1.33 2.75; C13 -4.29 3.12 2.01; H14 -5.19 3.75 2.25; C15 -3.02 3.75 2.33; H16 -3.00 4.76 2.73; Mo(s) 1.90 -1.35 0.06; Mo(s) 0.97 1.23 0.04; Mo(s) -0.84 -1.33 0.05; Mo(s) -1.79 1.25 0.18; Mo(s) -2.69 3.82 0.11; Mo(s) -4.48 1.24 0.09; Mo(s) -5.46 3.88 0.02"}, "notes_on_the_results": {"doubts": ["It has a ring that lies on the slab, and holds its Mo by only one carbon, so it's well on the way to splitting."]}, "run_times": ["a search for a fragment's poses with the learned potential PET-MAD (80 atoms): 524 s on 16 vCPUs (AMD EPYC).", "relaxations with a learned potential, and not DFT (80 atoms): 21 s on one shared H100.", "rev-vdW-DF2 relaxation of a slab, 7 runs (64 to 80 atoms): 29 to 627 s each on 16 vCPUs (AMD EPYC, Intel Xeon).", "rev-vdW-DF2 single point on a slab, with a search for lower electronic states, 3 runs (64 to 80 atoms): 20 to 425 s each on 16 vCPUs (AMD EPYC).", "r²SCAN+rVV10 single point on a slab, with a search for lower electronic states, 2 runs (64 to 80 atoms): 166 to 320 s each on 16 vCPUs (AMD EPYC).", "optB88-vdW single point on a slab, with a search for lower electronic states, 2 runs (64 to 80 atoms): 41 to 90 s each on 16 vCPUs (AMD EPYC).", "RPBE single point on a slab, with a search for lower electronic states, 2 runs (64 to 80 atoms): 45 to 77 s each on 16 vCPUs (AMD EPYC).", "rev-vdW-DF2 force constants of an adsorbate by finite differences in the DFT code, 3 runs (80 atoms): 742 to 872 s each on 16 vCPUs (AMD EPYC)."]}